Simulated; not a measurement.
{"formula": "LaBi2IO8", "space_group": "Cmmm", "property": "effective masses", "method": {"name": "r²SCAN without spin–orbit coupling or phonons, as the bare bands' conductivity masses, averaged over each edge's carriers at 300 K", "program": "The DFT code and BoltzTraP2 26.3.1", "known_error": "In our tests against HSE06 with spin–orbit coupling, r²SCAN's mean masses were 8% off for the electrons of 12 semiconductors and 13% off for the holes of nine, which were mostly too light."}, "notes": ["A carrier's mass is the harmonic mean over directions.", "The distance to the next band is the least at one k-point, among the states within 0.1 eV of the edge.", "Spin–orbit coupling on its heavy atoms can change the masses markedly.", "Coordinates of k are in the reciprocal axes of the conventional cell.", "The remaining notes are on the crystal's structure and ground state.", "The gap in r²SCAN is typically 20 to 30% too narrow, by our tests."], "values": {"electron_mass_mₑ": 0.87, "electron_masses_by_direction_mₑ": {"along c": 0.58, "along b": 0.73, "along a": 3.1}, "electron_density_of_states_mass_mₑ": 1.0, "effective_density_of_conduction_states_at_300_K_per_cm3": 2.6e+19, "conduction_bottom_at": "zone-boundary point k = (0, 1, 0)", "distance_to_the_next_conduction_band_eV": 2.3, "hole_mass_mₑ": 0.96, "hole_masses_by_direction_mₑ": {"along a": 0.69, "along c": 1.1, "along b": 1.3}, "hole_density_of_states_mass_mₑ": 1.7, "effective_density_of_valence_states_at_300_K_per_cm3": 5.3e+19, "valence_top_at": "zone-boundary point k = (0.5, 0.5, 0)", "distance_to_the_next_valence_band_eV": 0.98}, "structure": {"cell": {"a": 7.324, "b": 7.464, "c": 6.968}, "sites": [["La", "2a", 0, 0, 0], ["Bi", "4l", 0, 0.5, 0.2534], ["I", "2d", 0, 0, 0.5], ["O", "4i", 0, 0.32, 0], ["O", "4j", 0, 0.248, 0.5], ["O", "8o", 0.1774, 0, 0.2974]], "relaxed_in": "r²SCAN", "starting_structure": "a calculated one from the Alexandria database"}, "ground_state": {"method": "r²SCAN", "program": "dft", "energy_above_hull_meV_per_atom": 85, "magnetic_order": "none"}, "run_times": {"this_property": ["r²SCAN single point with band energies (12 atoms, 60 k-points, bands at 55 k-points): 18 s on 4 vCPUs (Intel Xeon).", "r²SCAN single point with band energies, 4 runs (12 atoms, 60 k-points): from 14 s (bands at 320 k-points) to 22 s (bands at 244 k-points) on 16 vCPUs (Intel Xeon), summing to 73 s.", "BoltzTraP2, band interpolation and Boltzmann transport (12 atoms, 2 bands, 512 irreducible k-points): 5 s on 4 vCPUs (AMD EPYC).", "Together these used 21 vCPU-minutes."]}}